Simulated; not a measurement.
{"formula": "Mo2TeSe3", "space_group": "P-6m2", "property": "infrared spectrum", "method": {"name": "r²SCAN+rVV10, from the harmonic vibrations at Γ and the Born charges, with the response to a field in r²SCAN", "program": "dft", "known_error": "In our tests of r²SCAN on 200 measured infrared and Raman lines of 41 crystals, half of the frequencies were within 1.6% and nine in ten within 7%, soft ones worst, but no intensity was compared with a measurement."}, "notes": ["By symmetry, the optical modes are 5A1′ + 5E″, seen in Raman spectra alone; 6A2″, seen in infrared spectra alone; and 6E′, seen in both Raman and infrared spectra.", "Only a few kinds of bond are examined in naming a mode's motion, so it may also stretch others.", "The lines are at their harmonic, transverse frequencies. Stability away from Γ wasn't calculated. Intensities are areas, averaged over directions and for a mole of the formula as it's written. A relative one has the largest as 100, and is null where symmetry forbids the line. Brackets give the direction of the field that is absorbed. Only the main shares of the kinetic energy are given.", "The values leave out spin–orbit coupling.", "The remaining notes are on the crystal's structure and ground state.", "Without spin–orbit coupling, a narrow gap in r²SCAN+rVV10 of a compound of Sb, Te, Hg or Tl can be too wide as well as too narrow."], "caution": "Some of these results are doubtful; see the notes after them.", "values": {"infrared_active_lines": 12, "strongest_line_cm-1": 242, "its_intensity_km_per_mol": 148, "total_intensity_km_per_mol": 293, "highest_polar_longitudinal_frequency_cm-1": 349, "lines": [{"frequency_cm-1": 17, "symmetry": "E′ (⊥ c)", "relative_intensity": 0, "raman_active": true, "kinetic_energy": "Te 35%, Mo 33%, Se 32%"}, {"frequency_cm-1": 18, "symmetry": "E″", "relative_intensity": null, "raman_active": true, "kinetic_energy": "Se 62%, Mo 38%"}, {"frequency_cm-1": 25, "symmetry": "E′ (⊥ c)", "relative_intensity": 0, "raman_active": true, "kinetic_energy": "Se 50%, Mo 36%"}, {"frequency_cm-1": 28, "symmetry": "A2″ (∥ c)", "relative_intensity": 0, "raman_active": false, "kinetic_energy": "Te 40%, Mo 32%, Se 28%"}, {"frequency_cm-1": 30, "symmetry": "A1′", "relative_intensity": null, "raman_active": true, "kinetic_energy": "Se 62%, Mo 38%"}, {"frequency_cm-1": 42, "symmetry": "A2″ (∥ c)", "relative_intensity": 0, "raman_active": false, "kinetic_energy": "Se 54%, Mo 37%"}, {"frequency_cm-1": 120, "symmetry": "E″", "relative_intensity": null, "raman_active": true, "kinetic_energy": "Te 100%"}, {"frequency_cm-1": 166, "symmetry": "E″", "relative_intensity": null, "raman_active": true, "kinetic_energy": "Se 100%"}, {"frequency_cm-1": 166, "symmetry": "E′ (⊥ c)", "relative_intensity": 0, "raman_active": true, "kinetic_energy": "Se 100%"}, {"frequency_cm-1": 167, "symmetry": "E″", "relative_intensity": null, "raman_active": true, "kinetic_energy": "Se 100%"}, {"frequency_cm-1": 177, "symmetry": "A1′", "relative_intensity": null, "raman_active": true, "kinetic_energy": "Te 100%", "motion": "stretches Mo–Te"}, {"frequency_cm-1": 242, "symmetry": "E′ (⊥ c)", "relative_intensity": 100, "raman_active": true, "kinetic_energy": "Mo 73%, Te 27%", "motion": "stretches Mo–Te"}, {"frequency_cm-1": 243, "symmetry": "A1′", "relative_intensity": null, "raman_active": true, "kinetic_energy": "Se 100%", "motion": "stretches Mo–Se"}, {"frequency_cm-1": 244, "symmetry": "A2″ (∥ c)", "relative_intensity": 0, "raman_active": false, "kinetic_energy": "Se 100%", "motion": "stretches Mo–Se"}, {"frequency_cm-1": 246, "symmetry": "A1′", "relative_intensity": null, "raman_active": true, "kinetic_energy": "Se 100%", "motion": "stretches Mo–Se"}, {"frequency_cm-1": 281, "symmetry": "E′ (⊥ c)", "relative_intensity": 30, "raman_active": true, "kinetic_energy": "Mo 62%, Se 38%", "motion": "stretches Mo–Se"}, {"frequency_cm-1": 281, "symmetry": "E″", "relative_intensity": null, "raman_active": true, "kinetic_energy": "Mo 62%, Se 38%", "motion": "stretches Mo–Se"}, {"frequency_cm-1": 281, "symmetry": "E′ (⊥ c)", "relative_intensity": 50, "raman_active": true, "kinetic_energy": "Mo 62%, Se 38%", "motion": "stretches Mo–Se"}, {"frequency_cm-1": 296, "symmetry": "A2″ (∥ c)", "relative_intensity": 4, "raman_active": false, "kinetic_energy": "Mo 73%, Te 27%", "motion": "stretches Mo–Te"}, {"frequency_cm-1": 347, "symmetry": "A2″ (∥ c)", "relative_intensity": 14, "raman_active": false, "kinetic_energy": "Mo 62%, Se 38%", "motion": "stretches Mo–Se"}, {"frequency_cm-1": 349, "symmetry": "A1′", "relative_intensity": null, "raman_active": true, "kinetic_energy": "Mo 62%, Se 38%", "motion": "stretches Mo–Se"}, {"frequency_cm-1": 349, "symmetry": "A2″ (∥ c)", "relative_intensity": 0, "raman_active": false, "kinetic_energy": "Mo 62%, Se 38%", "motion": "stretches Mo–Se"}]}, "structure": {"cell": {"a": 3.361, "c": 26.754}, "sites": [["Mo", "1a", 0, 0, 0], ["Mo", "1b", 0, 0, 0.5], ["Mo", "2h", "1/3", "2/3", 0.2428], ["Te", "2h", "1/3", "2/3", 0.4303], ["Se", "2g", 0, 0, 0.1815], ["Se", "2g", 0, 0, 0.3041], ["Se", "2h", "1/3", "2/3", 0.0613]], "relaxed_in": "r²SCAN+rVV10", "starting_structure": "a calculated one from the Alexandria database"}, "ground_state": {"method": "r²SCAN+rVV10", "program": "dft", "energy_above_hull_meV_per_atom": 23, "magnetic_order": "none"}, "notes_on_the_results": {"notes": ["The Born charges, as means over directions and each element's atoms, are −1.62 for Mo, 1.22 for Te and 0.68 for Se. A line's dipole needn't follow from the mean Born charges, since their principal values run from −3.26 to −0.89 for Mo and from 0.40 to 1.63 for Te.", "The lowest vibration at Γ, at 17 cm⁻¹, is too near zero to tell whether the crystal would distort."]}, "run_times": {"this_property": ["r²SCAN+rVV10 finite-difference Γ-point phonons with their ground state (12 atoms, 242 k-points): 4.5 min on 16 vCPUs (Intel Xeon).", "r²SCAN DFPT permittivity and Born charges with their ground state (12 atoms, 242 k-points, further k-points of its own for the field's response): 73 s on 16 vCPUs (Intel Xeon).", "Together these used 91 vCPU-minutes."]}}